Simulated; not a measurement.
{"formula": "RbIO4", "space_group": "I4_1/a", "property": "point defect", "of": {"defect": "Na on Rb's site"}, "method": {"name": "r²SCAN supercell at one k-point, searched from several starting structures in PBEsol, corrected for its size, and set against HSE06's band edges", "program": "VASP 6.6.1, with our DFT code for the band edges and the permittivity, and pydefect 0.10.1 for the correction"}, "notes": ["Charges from +2 to −2 were calculated, in a supercell of 60 atoms whose images lie 11.4 Å apart. There, at one mean-value k-point, away from Γ, VASP relaxed 15 defect structures with PBEsol, and then, with r²SCAN, the best at each charge that the defect held. A relaxation stops, often at its first step in the second functional, once it is predicted to gain under 4 meV more in the first or 8 meV in the second, and that gain is counted. One that runs out of steps may have up to 50 meV left. The size correction (after Kumagai and Oba) uses a static permittivity of 4.9 to 5.6 by axis.", "An electron that might trap itself beside it wasn't sought. Only the nearest neighbours are listed, so longer bonds may be left out.", "The remaining notes are on the crystal's structure and ground state.", "The gap in r²SCAN is typically 20 to 30% too narrow, by our tests."], "caution": "Some of these results are doubtful; see the notes after them.", "values": {"stable_charges": null, "transition_levels": null, "formation_energy_with_fermi_level_at_valence_band_top_eV": null, "formation_energy_with_fermi_level_in_mid_gap_eV": null}, "structure": {"origin_choice": 2, "cell": {"a": 5.954, "c": 12.894}, "sites": [["Rb", "4a", 0, 0.25, 0.125], ["I", "4b", 0, 0.25, 0.625], ["O", "16f", 0.1263, 0.0386, 0.7027]], "relaxed_in": "r²SCAN", "starting_structure": "a measured one from the Crystallography Open Database"}, "ground_state": {"method": "r²SCAN", "program": "our DFT code", "energy_above_hull_meV_per_atom": 93, "magnetic_order": "none"}, "notes_on_the_results": {"notes": ["The band edges are HSE06's, by our DFT code, 4.6 eV apart. Aligned by the mean electrostatic potential, HSE06's valence-band top lies 0.85 eV below r²SCAN's, and its conduction-band bottom 0.45 eV above r²SCAN's, whose gap is 3.27 eV with the supercell's settings. These values leave out spin–orbit coupling, which hardly changes the ground state's gap. Unless it is said below, a deep level stays put while those edges move, so its depth changes by that edge's shift.", "The defect's levels aren't settled, since at a charge of +2 the whole cell rearranged. Started from the same rearrangement, the perfect supercell gains nothing that matters in PBEsol, so the rearrangement is the defect's own, and reaches too far for this cell.", "The study goes on without counting those runs of the defect, so none of the numbers below is settled. That leaves no calculated state at a charge of +2, though one there may be stable. It may lie far lower, so any formation energy below may be far too high, and any charge beyond those that were calculated is a guess. As the Fermi level rises through the gap, the defect's charge goes from +1 to 0. (+1/0) lies 1.22 eV above the valence-band top and 3.34 eV below the conduction-band bottom: its hole traps itself on a pair of O that were 3.09 Å apart. That comes from the closed shell's own orbital, counted from the band edge, which avoids the self-interaction that spreads such a carrier. This level moves with that edge, so HSE06's shift is no part of its depth. This study doesn't try the perfect crystal, which may trap a hole as deeply by itself.", "At a charge of 0, it has 8 O at 2.67 to 2.84 Å, where Rb had 8 O at 2.91 to 2.98 Å. At a charge of +1 the defect has the trapped hole. It is shared by two O, which close from 3.09 to 2.27 Å and hold 49% and 40% of its orbital.", "Formation energy, not settled: 0.43 eV with the Fermi level in mid-gap (−0.79 eV at the valence-band top and 0.43 eV at the conduction-band bottom), with chemical potentials, counted from the elements at 0 K, of −3.19 eV for Na and −3.44 eV for Rb, in equilibrium with solid RbIO₃ from the Materials Project and solid NaIO₃ from the Materials Project. By these energies the crystal can't form from I₂ and O₂ at 1000 K and 1 bar (−1.06 eV for I and −1.10 eV for O), so, of the growths that its competing phases allow, the one that needs the least of those gases is taken, whether or not it is the best. Where the energy is below zero, the defect would form until it had moved the Fermi level. These energies put the crystal 88 meV per atom above its competing phases of other formulas, so it is taken as level with them, which narrows the chemical potentials' range or fixes them.", "At a charge of +1 the defect can capture an electron from the conduction-band bottom, which frees 3.34 eV. Its luminescence isn't settled, since its levels aren't, so these numbers are only for information. The atoms then move, by 7.1 amu^½ Å in mass-weighted distance, and give 1.72 eV to phonons, so the emission peaks at 1.63 eV. Of that relaxation, 0.34 eV is the correction for the cell's size, mostly for the ions' polarisation beyond it. The motion and its forces are only those within the cell. By the forces that set off that motion, the phonons' mean energy is 55 meV, and so the Huang–Rhys factor is 31. That makes the band 0.72 eV wide at half its height in the cold, and 0.81 eV at 300 K. The two states' parabolas cross 0.39 eV up, which is the classical barrier to capture without light. Any error in HSE06's gap passes into these energies.", "At a charge of +2 at least one starting structure didn't settle, or rearranged the whole cell, and is left out.", "These further numbers aren't settled. A state at a charge of +2 isn't counted, since the whole cell rearranged. If it is counted, then by r²SCAN's own states, at +2 and 0, without the trapped one, (+2/0) lies 0.72 eV above the valence-band top."], "on_the_method": {"known_error": "This sort of defect wasn't checked systematically, but donors' levels deeper than 0.1 eV were 0.4 eV from measured ones on average, and anion vacancies' 0.6 eV; formation energies were 0.5 eV off for Schottky and Frenkel pairs, nearly all in halides, and a like calculation of neutral oxygen vacancies was 0.8 eV off."}}, "run_times": {"this_property": ["Our DFT code, r²SCAN single point (12 atoms, 36 k-points): 10 s on 4 vCPUs (Intel Xeon).", "Our DFT code, HSE06 single point with band energies (12 atoms, 32 k-points, bands at 1 k-point): 41 s on 16 vCPUs (Intel Xeon).", "Our DFT code, r²SCAN single point with band energies (12 atoms, 75 k-points, bands at 4 k-points): 18 s on 4 vCPUs (Intel Xeon).", "Our DFT code, r²SCAN DFPT Γ-point phonons, permittivity and Born charges with their ground state (12 atoms, 36 k-points, further k-points of its own for the field's response): 31 s on 16 vCPUs (Intel Xeon).", "pydefect, finite-size charge corrections, 18 runs: 2 s each on 4 vCPUs (Intel Xeon), summing to 36 s.", "Its runs, timed or not, include those on the perfect crystal, and any on an element, but not those behind its hull of competing phases."]}}